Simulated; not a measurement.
{"formula": "BaLaCuSe3", "space_group": "Cmcm", "property": "band gap", "method": {"name": "HSE06, without phonons or spin–orbit coupling, but for the values that name the coupling", "program": "dft", "known_error": "In our tests on 80 compounds of Cu or Ag, HSE06 missed the measured gap by 0.35 eV on average, and was usually too narrow."}, "notes": ["Coordinates of k are in the reciprocal axes of the conventional cell."], "structure": {"cell": {"a": 4.277, "b": 13.887, "c": 11.127}, "sites": [["Ba", "4c", 0, 0.2545, 0.25], ["La", "4a", 0, 0, 0], ["Cu", "4c", 0, 0.5333, 0.25], ["Se", "4c", 0, 0.9312, 0.25], ["Se", "8f", 0, 0.3606, 0.5731]], "relaxed_in": "r²SCAN+rVV10", "starting_structure": "a calculated one from the Open Quantum Materials Database"}, "values": {"band_gap_eV": 1.96, "gap_type": "indirect", "valence_top_at": "Γ", "conduction_bottom_at": "zone-boundary point k = (0, 1, 0)", "least_direct_gap_eV": 2.22, "least_direct_gap_at": "zone-boundary point k = (0, 1, 0)", "band_gap_with_spin_orbit_eV": 1.91}, "ground_state": {"method": "r²SCAN+rVV10", "program": "dft", "energy_above_hull_meV_per_atom": 0, "band_gap_eV": 1.4, "magnetic_order": "none"}, "notes_on_the_results": {"notes": ["The gap with spin–orbit coupling is HSE06's, less the 0.05 eV that the coupling takes from the gap in r²SCAN on this structure."]}, "run_times": {"this_property": ["HSE06 single point with band energies (12 atoms, 81 k-points, bands at 6 k-points): 51 s on 16 vCPUs (AMD EPYC).", "r²SCAN single point, 2 runs (12 atoms): 12 s (40 k-points) and 23 s (108 k-points) on 4 vCPUs (AMD EPYC).", "r²SCAN single point with band energies (12 atoms, 40 k-points, bands at 53 k-points): 11 s on 16 vCPUs (AMD EPYC).", "r²SCAN single point with band energies (12 atoms, 40 k-points, bands at 8 k-points): 17 s on 4 vCPUs (AMD EPYC).", "r²SCAN+SOC single point with band energies (12 atoms, 40 k-points, with a search for the band edges over many further k-points): 41 s on 16 vCPUs (AMD EPYC).", "Together these used 31 vCPU-minutes.", "Of these, the runs added for a study of the band edges with spin–orbit coupling (methods run: r²SCAN, r²SCAN+SOC) used 17 vCPU-minutes.", "A calculation may also rest on runs that weren't added for it."]}}